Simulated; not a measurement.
{"formula": "MnTeS", "space_group": "P2/m", "property": "band gap", "method": {"name": "HSE06, without phonons or spin–orbit coupling", "program": "dft", "known_error": "In our tests HSE06 left no gap in two magnets that are measured to have one of about 1 eV or more."}, "notes": ["The calculation keeps the crystal's symmetry, so it could miss a gap that needs orbitals or charges to order, or atoms to pair.", "The remaining notes are on the crystal's structure and ground state.", "Without a U, r²SCAN+rVV10 can turn an insulating sulfide or selenide with moments into a metal, as r²SCAN did GaV₄S₈ in our tests, though most such metals had no gap in HSE06 either.", "r²SCAN+rVV10 can give a metal moments that are too large, or that the real one lacks, and can choose the wrong order.", "r²SCAN's large moments on Mn made several metals' volumes over 5% too large in our tests."], "structure": {"cell": {"a": 6.058, "b": 3.436, "c": 6.359, "beta": 92.54}, "sites": [["Mn", "1a", 0, 0, 0], ["Mn", "1f", 0, 0.5, 0.5], ["Te", "2m", 0.2994, 0, 0.6789], ["S", "2n", 0.1898, 0.5, 0.1835]], "relaxed_in": "r²SCAN+rVV10", "starting_structure": "a calculated one from the Alexandria database"}, "values": {"band_gap_eV": 0.0}, "ground_state": {"method": "r²SCAN+rVV10", "program": "dft", "energy_above_hull_meV_per_atom": 139, "band_gap_eV": 0.0, "band_gap_with_spin_orbit_eV": 0.0, "magnetic_order": "ferromagnetic"}, "notes_on_the_results": {"notes": ["Neither spin has a gap at the Fermi level in HSE06.", "The remaining notes are on the crystal's structure and ground state.", "The crystal's relaxation began in space group C2/m with 6 atoms in the primitive cell, and didn't keep that symmetry.", "Another structure of this formula, one built by analogy with a form of ReTeS, in space group F-43m, lies 24 meV per atom below the crystal."]}, "run_times": {"this_property": ["HSE06 single point with band energies, 2 runs (6 atoms, 128 k-points, bands at 10 k-points, spin-polarised): 37 to 38 s each on 16 vCPUs (AMD EPYC).", "PBEsol+U single point, 2 runs (6 atoms, 20 k-points, spin-polarised): 4 to 7 s each on 4 vCPUs (AMD EPYC).", "PBEsol+U search for the lowest filling of the orbitals (6 atoms, 20 k-points, spin-polarised, light settings): 3 s on 4 vCPUs (AMD EPYC).", "Together these used 21 vCPU-minutes."]}}